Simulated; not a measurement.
{"formula": "LiCe2Cl6", "space_group": "P2_1/c", "property": "band gap", "method": {"name": "HSE06, without phonons or spin–orbit coupling", "program": "dft", "known_error": "We have no test on such magnets, and in our tests on 44 magnetic insulators of 3d metals HSE06 missed the measured gap by 0.7 eV on average."}, "notes": ["The least direct gap is taken within one spin.", "Coordinates of k are in the reciprocal axes of the conventional cell.", "The remaining notes are on the crystal's structure and ground state.", "r²SCAN+U can choose the wrong magnetic order, or give one to a crystal that really has none."], "caution": "Some of these results are doubtful; see the notes after them.", "structure": {"cell": {"a": 6.345, "b": 7.644, "c": 11.024, "beta": 123.95}, "sites": [["Li", "2a", 0, 0, 0], ["Ce", "4e", 0.2873, 0.116, 0.7454], ["Cl", "4e", 0.134, 0.031, 0.2532], ["Cl", "4e", 0.2121, 0.688, 0.0596], ["Cl", "4e", 0.3897, 0.1635, 0.0574]], "relaxed_in": "r²SCAN+U (U = 1 eV on Ce)", "starting_structure": "a calculated one from the Alexandria database"}, "values": {"band_gap_eV": 0.22, "gap_type": "indirect", "valence_top_at": "Γ", "conduction_bottom_at": "zone-boundary point k = (0.5, 0, 0)", "least_direct_gap_eV": 0.25, "least_direct_gap_at": "Γ", "sizes_of_the_largest_moments_within_atomic_spheres_μB": {"Ce": 1.39}}, "ground_state": {"method": "r²SCAN+U", "program": "dft", "energy_above_hull_meV_per_atom": 0, "band_gap_eV": 0.0, "magnetic_order": "ferromagnetic", "kind_of_order_is_decided_in_this_method": false}, "notes_on_the_results": {"notes": ["Both edges belong to the majority spin.", "HSE06's state is the lower of two that were found with the d or f orbitals filled differently, by 3 meV per atom.", "The remaining notes are on the crystal's structure and ground state.", "The magnetic order is undecided, since the lowest states are too close to rank with confidence.", "The crystal comes out as a metal with its U, which suits insulators: a U favours moments, and an order of charges or orbitals that would open a gap can be missed."]}, "run_times": {"this_property": ["HSE06 single point with band energies, 3 runs (18 atoms, 36 k-points, spin-polarised): from 34 min (bands at 8 k-points) to 48 min (bands at 13 k-points) on 32 vCPUs (Intel Xeon), summing to 1.9 h.", "PBEsol+U single point, with its SCF unconverged (18 atoms, 8 k-points, spin-polarised): 7.7 min on 4 vCPUs (Intel Xeon).", "PBEsol+U single point, 2 runs (18 atoms, 8 k-points, spin-polarised): 38 s to 9.0 min each on 4 vCPUs (Intel Xeon).", "PBEsol+U search for the lowest filling of the orbitals (18 atoms, 8 k-points, spin-polarised, light settings): 1.7 min on 4 vCPUs (Intel Xeon).", "HSE06 single point with band energies, with its SCF unconverged, 2 runs (18 atoms, 36 k-points, spin-polarised): 3.0 min (bands at 13 k-points) and 3.0 min (bands at 8 k-points) on 32 vCPUs (Intel Xeon).", "Together these used 67 vCPU-hours."]}}